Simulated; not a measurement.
{"formula": "CaSc2O4", "space_group": "Fd-3m", "property": "point defect", "of": {"defect": "Cl on O's site"}, "method": {"name": "HSE06 supercell at one k-point, with the atoms held where r²SCAN left them after a search in PBEsol, and corrected for its size", "program": "VASP 6.6.1, with our DFT code for the band gap and the permittivities, and pydefect 0.10.1 for the correction"}, "notes": ["Charges from +1 to −1 were calculated, in a supercell of 84 atoms whose images lie 11.1 Å apart. There, at one mean-value k-point, away from Γ, VASP relaxed ten defect structures with PBEsol, and then, with r²SCAN, the best at each charge that the defect held. A relaxation stops, often at its first step in the second functional, once it is predicted to gain under 4 meV more in the first or 8 meV in the second, and that gain is counted. One that runs out of steps may have up to 50 meV left. The size correction (after Kumagai and Oba) uses a static permittivity of 16.3.", "Only the nearest neighbours are listed, so longer bonds may be left out.", "The remaining notes are on the crystal's structure and ground state.", "The gap in r²SCAN is typically 20 to 30% too narrow, by our tests."], "caution": "Some of these results are doubtful; see the notes after them.", "structure": {"origin_choice": 2, "cell": {"a": 9.068}, "sites": [["Ca", "8a", 0.125, 0.125, 0.125], ["Sc", "16d", 0.5, 0.5, 0.5], ["O", "32e", 0.2662, 0.2662, 0.2662]], "relaxed_in": "r²SCAN", "starting_structure": "a calculated one from the Open Quantum Materials Database"}, "values": {"host_band_gap_eV": 5.57, "stable_charges": [1, 0], "further_charges_may_be_stable": true, "transition_levels": [{"charges": "+1/0", "above_valence_band_eV": null, "below_conduction_band_eV": null}]}, "ground_state": {"method": "r²SCAN", "program": "our DFT code", "energy_above_hull_meV_per_atom": 25, "magnetic_order": "none"}, "notes_on_the_results": {"notes": ["VASP then ran HSE06 on two of the defect's structures and on the perfect cell, with the atoms held. Those are the states that were stable in r²SCAN or might become so, and the hybrid hasn't tested any other charge. The valence-band top is the perfect cell's highest level, moved by r²SCAN's step from its k-point to the true top, and the gap of 5.6 eV is HSE06's by our DFT code.", "As the Fermi level rises through the gap, the defect's charge goes from +1 to 0. (+1/0) isn't settled: at a charge of 0, the study in r²SCAN, with self-interaction taken out, traps its electron, and the hybrid binds it less than that study does, and by under 0.6 eV if at all, on a structure from that study. It isn't known whether the defect can turn negative.", "Counting from the valence-band top, the study from r²SCAN's energies, in the same gap, has (+1/0) at 5.24 eV. That study's energy at a charge of 0 isn't plain r²SCAN's, whose self-interaction tends to spread a carrier. The trapped electron's energy is taken from its orbital, as calculated in the same structure without that carrier. Not all of that study's levels are settled.", "At a charge of +1, it has 3 Sc at 2.59 to 2.63 Å and 1 Ca at 2.67 Å, where O had 3 Sc at 2.13 Å and 1 Ca at 2.22 Å, and lies 0.6 Å off the site, and one Ca atom has moved 1.0 Å away from the defect's site.", "With self-interaction taken out, the study in r²SCAN traps an electron 0.33 eV from the conduction-band bottom, at a charge of 0. Methods can differ by half an eV or more on such a carrier, even on one structure.", "At a charge of −1 the extra electrons spread widely from each of the search's usual starting structures that settled in PBEsol, whose conduction band lies too low. So four distorted starting structures were relaxed again at a k-point where that band lies 0.33 eV higher. None gave a settled structure with those electrons localised in the gap. A DX centre isn't ruled out.", "These further numbers aren't settled. A state at a charge of 0 isn't counted, since a carrier is bound less than in r²SCAN with its self-interaction taken out. If it is counted, then by HSE06's own states, at +1 and 0, (+1/0) lies 0.05 eV inside the conduction band. The energy of so spread an electron depends on the cell. At its one k-point, the perfect crystal's lowest empty level lies 0.26 eV above the conduction-band bottom, and the electron gains up to 0.12 eV by exchange with itself.", "No starting structure put a second electron into the first one's distortion, so a state with two may lie lower than any here, which would deepen its level or add one.", "HSE06 often makes so wide a gap too narrow, by a few tenths of an eV or, in the widest, by over 2 eV, so levels may lie further from one edge or both than is given, and one just inside the true gap may be missed.", "The remaining notes are on the crystal's structure and ground state.", "The crystal lies 25 meV per atom above another structure of this formula, a measured one (COD 1528585) in space group Pnma."], "on_the_method": {"known_error": "Twenty donors' levels were 0.13 eV from measured ones on average, but the eight deeper than 0.1 eV were 0.3 off and the worst 1.2."}}, "run_times": {"this_property": ["Our DFT code, r²SCAN single point (14 atoms, 4×4×4 k-mesh): 6 s on 4 vCPUs (Intel Xeon).", "Our DFT code, HSE06 single point with band energies (14 atoms, 3×3×3 k-mesh, bands at 1 k-point): 11 s on 16 vCPUs (Intel Xeon).", "Our DFT code, r²SCAN single point with band energies (14 atoms, 5×5×5 k-mesh, bands at 4 k-points): 6 s on 4 vCPUs (Intel Xeon).", "Our DFT code, r²SCAN DFPT Γ-point phonons, permittivity and Born charges with their ground state (14 atoms, 4×4×4 k-mesh, further k-points of its own for the field's response): 21 s on 16 vCPUs (AMD EPYC).", "pydefect, finite-size charge corrections, 16 runs: 2 to 3 s each on 4 vCPUs, summing to 33 s.", "Its runs, timed or not, include those on the perfect crystal, and the semilocal search for the defect's structures."]}}